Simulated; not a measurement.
{"formula": "Mg2Rh12P7", "space_group": "P-6", "property": "relaxed structure and formation energy", "method": {"name": "r²SCAN", "program": "dft", "known_error": "On compounds other than oxides and halides in our tests, it missed measured formation enthalpies by 0.06 eV per atom and volumes by 1.6% on average. Its competing phases and elements may have used any of our builds. Put on one zero, their energies agreed within 0.13 meV per atom in nine of ten, but about one magnetic run in fifty ended in another state."}, "notes": ["A learned potential took the relaxation's first steps, and DFT finished it. No distortion of lower symmetry was looked for, except any that an order of spins or orbitals brings, so the crystal may be unstable against one.", "The hull is built from a list of measured and predicted phases of these elements, in the same method. Most of those were relaxed by a learned potential and then loosely by DFT, which in a few left the potential's cell as it was.", "In our tests the cohesive energies of 22 transition metals missed by 0.4 eV per atom on average, and a compound carries its elements' errors in proportion.", "The states at the Fermi level are averaged over about 0.1 eV.", "A label such as Mg1 counts that element's sites, in the structure's order.", "The formation energy is relative to hcp Mg, fcc Rh and black P (measured enthalpies usually start from red P or else from white P, which lies higher).", "Our list of phases has no other structure of this formula, so none was compared."], "structure": {"cell": {"a": 9.61, "c": 3.665}, "sites": [["Mg", "1a", 0, 0, 0], ["Mg", "1d", "1/3", "2/3", 0.5], ["Rh", "3j", 0.1244, 0.4114, 0], ["Rh", "3j", 0.3983, 0.2146, 0], ["Rh", "3k", 0.0473, 0.79, 0.5], ["Rh", "3k", 0.5224, 0.0743, 0.5], ["P", "1e", "2/3", "1/3", 0], ["P", "3j", 0.0707, 0.6215, 0], ["P", "3k", 0.2628, 0.0424, 0.5]], "relaxed_in": "r²SCAN", "before_relaxation": {"source": "a guess, made by putting other elements into another crystal's structure, and relaxing or resizing it with learned potentials", "space_group": "P-6", "cell": {"a": 9.571, "c": 3.704}, "sites": [["Mg", "1a", 0, 0, 0], ["Mg", "1d", "1/3", "2/3", 0.5], ["Rh", "3j", 0.1213, 0.4072, 0], ["Rh", "3j", 0.3977, 0.2177, 0], ["Rh", "3k", 0.0493, 0.7881, 0.5], ["Rh", "3k", 0.5193, 0.0751, 0.5], ["P", "1e", "2/3", "1/3", 0], ["P", "3j", 0.0731, 0.6196, 0], ["P", "3k", 0.2614, 0.0452, 0.5]]}}, "values": {"formation_energy_eV_per_atom": -0.81, "energy_above_hull_meV_per_atom": 32, "cohesive_energy_eV_per_atom": 5.21, "band_gap_eV": 0.0, "states_at_fermi_level_per_eV_per_atom": 0.39, "unenhanced_sommerfeld_coefficient_mJ_per_K2_per_mol_of_atoms": 0.93, "density_g_per_cm3": 8.5, "volume_Å3_per_atom": 13.96, "magnetic_order": "none", "dimensions_of_bonding": 3, "is_polar": false, "nearest_neighbours_Å": {"Rh–P": 2.24, "Mg–Rh": 2.91}, "neighbours": {"Mg1": "9 Rh (6 at 2.92 and 3 at 3.32 Å) and 6 P at 2.98 Å [MgP₆ trigonal prism]", "Mg2": "6 Rh at 2.91 Å and 6 P at 2.97 Å [MgP₆ trigonal prism]", "Rh1 and Rh3": "4 P at 2.27 to 2.53 Å, 5 Rh at 2.73 to 2.88 Å and 2 Mg at 2.91 to 2.92 Å [RhP₄ tetrahedron, uneven bonds, angles 93 to 123°]", "Rh2": "4 P (1 at 2.24, 1 at 2.36 and 2 at 2.37 Å), 7 Rh (2 at 2.75, 4 at 2.86 and 1 at 2.88 Å) and 1 Mg at 3.32 Å [RhP₄ tetrahedron, angles 98 to 116°]", "Rh4": "5 P (1 at 2.36, 2 at 2.40 and 2 at 2.83 Å) and 7 Rh (2 at 2.79, 4 at 2.86 and 1 at 2.88 Å)", "P1": "9 Rh (3 at 2.24 and 6 at 2.83 Å)", "P2 and P3": "7 Rh at 2.27 to 2.53 Å and 2 Mg at 2.97 to 2.98 Å"}, "shortest_distances_of_other_pairs_Å": {"Mg–Mg": 3.66}, "lowest_mixture_of_other_formulas": [{"formula": "Rh2P", "space_group": "Fm-3m", "share_of_atoms": 0.643, "formation_energy_eV_per_atom": -0.844, "structure_is_from": "the Materials Project"}, {"formula": "Mg4Rh7P6", "space_group": "Im-3m", "share_of_atoms": 0.27, "formation_energy_eV_per_atom": -0.845, "structure_is_from": "the Materials Project"}, {"formula": "Mg4Rh4P3", "space_group": "C2/c", "share_of_atoms": 0.087, "formation_energy_eV_per_atom": -0.817, "structure_is_from": "our own calculations"}], "energy_above_that_mixture_meV_per_atom": 32}, "notes_on_the_results": {"notes": ["Through its 6 P, each Mg shares faces with 2 Mg, edges with 12 Rh, and corners with 18 Rh. Through their 4 P, Rh1 and Rh3 each share edges with 3 Mg and 5 Rh, and corners with 2 Mg and 14 Rh (Rh–P–Rh 93 to 144°). Through its 4 P, Rh2 shares edges with 1 Mg and 7 Rh, and corners with 4 Mg and 12 Rh (Rh–P–Rh 101 to 144°). Through its 5 P, Rh4 shares edges with 1 Mg and 11 Rh, and corners with 4 Mg and 12 Rh (Rh–P–Rh 119 to 142°).", "The relaxed crystal is itself among the listed phases, one built by analogy with a form of Mg₂Co₁₂P₇.", "No lower state came from starting with parallel spins."]}, "run_times": {"relaxation_and_ground_state": ["The learned potential PET-MAD, first guess at the structure, which DFT may not use (21 atoms): 13 s on 4 vCPUs (AMD EPYC).", "r²SCAN single point, 2 runs (21 atoms): 25 s (54 k-points, spin-polarised) and 28 s (160 k-points, light settings) on 4 vCPUs.", "r²SCAN single point, 3 runs (21 atoms): from 10 s (350 k-points) to 20 s (160 k-points, spin-polarised, light settings) on 16 vCPUs, summing to 50 s.", "r²SCAN relaxation (21 atoms, 160 k-points, 6 steps): 18 s on 16 vCPUs (Intel Xeon).", "r²SCAN single point with band energies (21 atoms, 176 k-points, bands at 118 k-points): 77 s on 16 vCPUs (Intel Xeon).", "Together these used 43 vCPU-minutes."]}}